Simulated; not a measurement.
{"formula": "Zr3Pt2Ga4", "space_group": "C2/m", "property": "plasma frequency and Fermi velocity", "method": {"name": "r²SCAN", "program": "The DFT code and BoltzTraP2 26.3.1", "known_error": "In our tests on 28 metals, its plasma frequencies missed the measured ones by 13% in the median and were mostly too high, most of all in the magnets Fe and FeSn, at 1.7 and 2.6 times the measured."}, "notes": ["BoltzTraP2 interpolated the bands from 15892 irreducible k-points. The sums over the Fermi surface are at 300 K, without spin–orbit coupling. The plasma frequency is Drude's, unscreened. All electrons are taken to have one mean free path λ, which isn't calculated. Correlations that make electrons heavier are left out."], "values": {"plasma_frequency_eV": 2.56, "rms_fermi_velocity_1e5_m_per_s": 3.42, "resistivity_times_mean_free_path_1e-16_ohm_m2": 28.8, "lowest_plasma_frequency_eV": 1.91, "highest_plasma_frequency_eV": 3.36, "resistivity_times_mean_free_path_along_best_axis_1e-16_ohm_m2": 17.2, "resistivity_times_mean_free_path_along_worst_axis_1e-16_ohm_m2": 44.5}, "structure": {"cell": {"a": 9.718, "b": 4.427, "c": 8.351, "beta": 119.6}, "sites": [["Zr", "2a", 0, 0, 0], ["Zr", "4i", 0.3381, 0, 0.3256], ["Pt", "4i", 0.3878, 0, 0.724], ["Ga", "4i", 0.0897, 0, 0.4214], ["Ga", "4i", 0.3057, 0, 0.9719]], "relaxed_in": "r²SCAN", "starting_structure": "a calculated one from the Alexandria database"}, "ground_state": {"method": "r²SCAN", "program": "dft", "energy_above_hull_meV_per_atom": 67, "magnetic_order": "none"}, "notes_on_the_results": {"notes": ["The plasma frequency is 3.36 eV at 17° from the normal to the bc plane, 2.17 at 17° from c and 1.91 along b, with a root mean square of 2.56. On their own k-mesh, these sums have 0.37 states per eV and atom at the Fermi level.", "The resistivity times λ is 17.2 × 10⁻¹⁶ Ω m² at 19° from the normal to the bc plane, 42.7 along b and 44.5 at 19° from c, with a harmonic mean of 28.8."]}, "run_times": {"this_property": ["r²SCAN single point with band energies, 24 runs (9 atoms, 288 k-points): from 10 s (bands at 134 k-points) to 42 s (bands at 1,766 k-points) on 16 vCPUs (AMD EPYC), summing to 11 min.", "BoltzTraP2, band interpolation and Boltzmann transport, 4 runs (9 atoms, 5 bands): from 2 s (134 irreducible k-points) to 36 s (2,664 irreducible k-points) on 4 vCPUs (AMD EPYC), summing to 47 s.", "BoltzTraP2, band interpolation and Boltzmann transport, 2 runs (9 atoms, 5 bands): 2.3 min (7,697 irreducible k-points) and 14 min (15,892 irreducible k-points) on 32 vCPUs.", "Together these used 12 vCPU-hours."]}}